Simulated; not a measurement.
{"formula": "FeSi2", "space_group": "C2/m", "property": "optical response and colour of a metal", "method": {"name": "r²SCAN", "program": "dft", "known_error": "In our tests on 21 metals, its reflectance near 633 nm missed the measured one by 4 percentage points in the median, but by 19 to 28 in copper, TiN and AuAl₂, and in an earlier test by 38 in VN."}, "notes": ["The spectrum is that of independent particles, without local fields or spin–orbit coupling. The free electrons' damping isn't calculated, but taken as 0.1 eV. The transitions between bands are smeared by 0.1 eV, and their lifetimes, which would smooth peaks and dips, are left out.", "A reflectance is a flat surface's at normal incidence, and the colour is that of its mirror reflection in daylight. They and ε are means over polarisations. The film is free-standing and has that mean ε, and the sunlight is AM1.5G. The sphere is far smaller than the wavelength, and a value for a range is a mean over photon energy.", "These are the figures of the magnetic order that is given, and can change much with that order. The plasma energy and colour can be far off if the moments are false.", "The lowest plasmon is taken as the first energy at which ε₁ rises through zero with an ε₂ under 2, or under 5 if that zero is sharp. The strongest peak of energy loss can lie far higher. Over 8 eV ε₁ often grazes zero, so the plasmon can be many eV wide, and another zero could have counted. Its energy hasn't been tested against measurement.", "The remaining notes are on the crystal's structure and ground state.", "r²SCAN puts the magnetic metals Cr, Fe and Co too low in energy beside many of their compounds, so one that has been made can seem unstable, most of all where that element is among its competing phases."], "caution": "The crystal's structure or ground state is in some doubt; see the notes after the results.", "values": {"unscreened_plasma_energy_of_free_electrons_eV": 1.81, "least_unscreened_plasma_energy_over_polarisations_eV": 1.24, "polarisation_of_plasmon_and_onset": "in the direction in which the crystal conducts best", "lowest_plasmon_eV": 21.63, "interband_onset_eV": null, "reflectance_percent": {"450 nm": 48, "550 nm": 48, "633 nm": 47, "650 nm": 47}, "permittivity_at_633_nm": {"ε1": 26, "ε2": 11}, "interband_ε2": {"0.5 eV": 9.4, "0.75 eV": 4.7, "1 eV": 3.4, "1.25 eV": 2.4, "1.5 eV": 3.5, "2 eV": 11, "3 eV": 21, "5 eV": 24}, "colour_CIELAB": {"L*": 75, "a*": 0, "b*": -1, "C*": 1}, "sunlight_absorbed_by_an_opaque_piece_percent": 56, "daylight_through_a_10_nm_film_percent": 22, "width_of_hyperbolic_range_eV": 0.0, "absorption_of_a_small_sphere_in_water_um2_per_um3": {"400 to 700 nm": 4.6, "700 to 1350 nm": 0.92}, "mean_interband_ε2_from_800_to_2500_nm": 4.0}, "structure": {"cell": {"a": 8.35, "b": 2.814, "c": 7.014, "beta": 118.8}, "sites": [["Fe", "4i", 0.1512, 0, 0.1966], ["Si", "4i", 0.1491, 0, 0.5402], ["Si", "4i", 0.3957, 0, 0.1022]], "relaxed_in": "r²SCAN", "starting_structure": "a calculated one from the Alexandria database"}, "ground_state": {"method": "r²SCAN", "program": "dft", "energy_above_hull_meV_per_atom": 136, "magnetic_order": "ferromagnetic", "kind_of_order_is_decided_in_this_method": false}, "notes_on_the_results": {"notes": ["The free electrons' plasma energy is 1.81 eV (2.4 at 6° from c, 1.6 along b and 1.2 nearly perpendicular to the bc plane). The plasmon is given for light polarised in the direction in which the crystal conducts best. That polarisation's ε₁ first rises through zero at 0.60 eV, but with an ε₂ of 13 that is too damped to count as a plasmon. The lowest zero that is sharp, or has little loss, is the plasmon at 21.63 eV.", "Up to 8 eV, the mean ε₂ of the transitions between bands has a local peak of 26 at 4.7 eV. For light polarised in the direction in which the crystal conducts best, the ε₂ of the transitions between bands is already over 1 at 0.3 eV, the lowest energy that is looked at, so no onset is given. A clear window, in which it stays under 1 just above the plasmon, is looked for only where the plasmon lies under 5 eV.", "At 633 nm, depending on the polarisation, the reflectance runs from 45 to 50%, a contrast of 5 points.", "Between 0.5 and 5 eV, a small sphere of it in water absorbs with its most prominent peak at 0.61 eV, where its cross-section for each volume is 2.5 μm² per μm³ and ε is 0.57 + 13i for the polarisation that absorbs most. By 5 eV that cross-section has risen further, to 23. The sphere's plasmon needs ε₁ near −3.5 and a small ε₂.", "From 4.82 eV to 5.58 eV, ε₁ is negative for one polarisation and positive for another, and that is the widest of several such stretches. But to count as hyperbolic it has to be larger in size than ε₂ in both, and no such range is 0.05 eV wide. Within that stretch it comes nearest at 5.20 eV, where ε is −6.4 + 22i at 42° from c and 2.0 + 18i at 14° from a.", "The remaining notes are on the crystal's structure and ground state.", "The crystal lies 136 meV per atom above another structure of this formula, a measured one (COD 2106045) in space group Cmce.", "The magnetic order is undecided, since the lowest states are too close to rank with confidence. DFT often gives a metal weak moments that the real one lacks, so this one's may not be real."]}, "run_times": {"this_property": ["r²SCAN single point with independent-particle optics (6 atoms, 1,200 k-points, 600-point k-mesh for the optics, 59 bands, k·p interpolation between the k-points, spin-polarised): 49 s on 16 vCPUs (Intel Xeon)."]}}